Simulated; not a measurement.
{"formula": "La2Ni3", "space_group": "Immm", "property": "electric field gradients and quadrupole couplings", "method": {"name": "r²SCAN", "program": "our DFT code", "known_error": "In our tests on 74 crystals, none a known magnet or with a U, 83 quadrupole couplings lay typically 10% from the measured ones, but small ones can be far off, and in four salts with nearly degenerate d orbitals Fe's Mössbauer splittings were mostly 1.6 to 3 times too large."}, "notes": ["The gradients are for atoms at rest. Vzz is the tensor's principal value of largest size. A coupling is the size of eQVzz/h, for the isotope's tabulated quadrupole moment Q (Stone, IAEA, INDC(NDS)-0833, 2021). A site's number counts its element's sites in the structure's order.", "The gradients are those of the magnetic state, whose order, uneven filling of the orbitals or slight distortion can give a site a gradient or an asymmetry that the structure's symmetry forbids. Where it makes a site's atoms differ, the largest is given. An NQR line leaves out the hyperfine field of that order, which would split it."], "caution": "Some of these results are doubtful; see the notes after them.", "values": {"sites": {"La": {"Vzz_1e21_V_per_m2": 7.7, "asymmetry": 0.78, "Vzz_axis": "along b", "isotope": "139La", "quadrupole_coupling_size_MHz": 38.4, "highest_NQR_line_MHz": 7.68}, "Ni1": {"Vzz_1e21_V_per_m2": -6.34, "asymmetry": 0.07, "isotope": "61Ni", "quadrupole_coupling_size_MHz": 24.8, "highest_NQR_line_MHz": 12.4}, "Ni2": {"Vzz_1e21_V_per_m2": 7.25, "asymmetry": 0.01, "isotope": "61Ni", "quadrupole_coupling_size_MHz": 28.4, "highest_NQR_line_MHz": 14.2}}}, "structure": {"cell": {"a": 4.47, "b": 5.016, "c": 8.466}, "sites": [["La", "4i", 0, 0, 0.3114], ["Ni", "2b", 0, 0.5, 0.5], ["Ni", "4g", 0, 0.2351, 0]], "relaxed_in": "r²SCAN", "starting_structure": "a calculated one from the Alexandria database"}, "ground_state": {"method": "r²SCAN", "program": "our DFT code", "energy_above_hull_meV_per_atom": 2, "magnetic_order": "antiferromagnetic"}, "notes_on_the_results": {"notes": ["The gradient at Ni1 and Ni2 is less sure than the known error says. In our repeats of gradients over 0.3 × 10²¹ V/m² that passed our other checks, our DFT code's and VASP's sizes differed by over a quarter at 17 of 48 sites of Ni and 12 of 44 of Ir, against 4% of all others.", "At Ni1 and Ni2, a coarser mesh of k-points may change the gradient by up to a quarter, or by 0.04 × 10²¹ V/m² where it is small.", "The remaining notes are on the crystal's structure and ground state.", "Only some starts reach its moments, and DFT often gives such a metal moments that the real one lacks, so this one's may not be real."]}, "run_times": {"this_property": ["Our DFT code, r²SCAN single point with electric field gradients, 2 runs (10 atoms, spin-polarised): 2.0 min (980 k-points) and 3.0 min (2,268 k-points) on 16 vCPUs (Intel Xeon)."]}}